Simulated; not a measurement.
{"formula": "KNO3", "space_group": "R3m", "property": "infrared spectrum", "method": {"name": "r²SCAN, from the harmonic vibrations at Γ and the Born charges", "program": "dft", "known_error": "In our tests of r²SCAN on 200 measured infrared and Raman lines of 41 crystals, half of the frequencies were within 1.6% and nine in ten within 7%, soft ones worst, but no intensity was compared with a measurement."}, "notes": ["By symmetry, the optical modes are 3A1 + 4E, seen in both Raman and infrared spectra; and A2, seen in neither.", "Only a few kinds of bond are examined in naming a mode's motion, so it may also stretch others.", "The lines are at their harmonic, transverse frequencies. Stability away from Γ wasn't calculated. Intensities are areas, averaged over directions and for a mole of the formula as it's written. A relative one has the largest as 100, and is null where symmetry forbids the line. Brackets give the direction of the field that is absorbed. Only the main shares of the kinetic energy are given.", "The remaining notes are on the crystal's structure and ground state.", "The gap in r²SCAN is typically 20 to 30% too narrow, by our tests."], "structure": {"cell": {"a": 5.446, "c": 8.827}, "sites": [["K", "3a", 0, 0, 0], ["N", "3a", 0, 0, 0.4362], ["O", "9b", 0.1329, 0.8671, 0.4348]], "relaxed_in": "r²SCAN", "starting_structure": "a measured one from the Crystallography Open Database"}, "values": {"infrared_active_lines": 7, "strongest_line_cm-1": 1373, "its_intensity_km_per_mol": 1826, "total_intensity_km_per_mol": 2029, "highest_polar_longitudinal_frequency_cm-1": 1465, "lines": [{"frequency_cm-1": 122, "symmetry": "A2", "relative_intensity": null, "raman_active": false, "kinetic_energy": "O 100%", "motion": "turns NO₃ groups"}, {"frequency_cm-1": 127, "symmetry": "A1 (∥ c)", "relative_intensity": 3, "raman_active": true, "kinetic_energy": "K 61%, O 30%"}, {"frequency_cm-1": 138, "symmetry": "E (⊥ c)", "relative_intensity": 2, "raman_active": true, "kinetic_energy": "O 84%", "motion": "turns NO₃ groups"}, {"frequency_cm-1": 160, "symmetry": "E (⊥ c)", "relative_intensity": 6, "raman_active": true, "kinetic_energy": "K 47%, O 47%"}, {"frequency_cm-1": 724, "symmetry": "E (⊥ c)", "relative_intensity": 0, "raman_active": true, "kinetic_energy": "O 93%", "motion": "bends NO₃ groups"}, {"frequency_cm-1": 833, "symmetry": "A1 (∥ c)", "relative_intensity": 0, "raman_active": true, "kinetic_energy": "N 77%, O 23%", "motion": "bends NO₃ groups"}, {"frequency_cm-1": 1080, "symmetry": "A1 (∥ c)", "relative_intensity": 0, "raman_active": true, "kinetic_energy": "O 100%", "motion": "stretches N–O symmetrically"}, {"frequency_cm-1": 1373, "symmetry": "E (⊥ c)", "relative_intensity": 100, "raman_active": true, "kinetic_energy": "N 71%, O 29%", "motion": "stretches N–O antisymmetrically"}]}, "ground_state": {"method": "r²SCAN", "program": "dft", "energy_above_hull_meV_per_atom": 0, "magnetic_order": "none"}, "notes_on_the_results": {"notes": ["The Born charges, as means over directions and each element's atoms, are 1.20 for K, 1.92 for N and −1.04 for O. A line's dipole needn't follow from the mean Born charges, since their principal values run from 0.13 to 2.81 for N and from −1.93 to −0.41 for O."]}, "run_times": {"this_property": ["r²SCAN DFPT Γ-point phonons, permittivity and Born charges with their ground state (5 atoms, 175 k-points, further k-points of its own for the field's response): 18 s on 4 vCPUs (AMD EPYC)."]}}